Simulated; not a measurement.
{"material": "A free film of polar orthorhombic (Pca2₁) Hf0.5Zr0.5O2 with (101) faces, 5 layers of cations thick, at its crystal's own lattice, bare", "series": ["A free film of polar orthorhombic (Pca2₁) Hf0.5Zr0.5O2 with (101) faces, at its crystal's own lattice, bare. What changes is the thickness.", "A free film of a compound in the phase polar orthorhombic (Pca2₁) with (101) faces, 5 layers of cations thick, at its crystal's own lattice, bare. What changes is the compound.", "A free film of Hf0.5Zr0.5O2 with faces that come from the fluorite cube's {110}, 5 layers of cations thick, at its crystal's own lattice, bare. What changes is the phase and its face."], "method": "Plane-wave PAW DFT in VASP 6.6.1, with static nuclei and a 600 eV cutoff, on a neutral periodic film of Zr5Hf5O20 with 14 Å of vacuum and a dipole correction. It was cut from the crystal's r²SCAN+rVV10 structure (indexed on a cell of 5.248, 5.039 and 5.061 Å at 90.0°, 90.2° and 90.0°), with a face of 5.039 × 7.304 Å at 90.0°. Hf and Zr fill alternate planes, which cross the film. Energies are on a 2×1 k-mesh that is shifted off Γ. Levels are on a 2×2 one with Γ, which can miss a band's edge, and so are HSE06's energies, as differences from r²SCAN+rVV10's. One-shot HSE06 is HSE06's energy and levels on r²SCAN+rVV10's orbitals, without self-consistency. There is no vibrational energy, substrate or electrode. The learned potential PET-MAD, with an electrostatic term of ours, relaxed 474 arrangements of a face on 1 cut between the layers of cations, with the inside held, and then 21 whole films. It also relaxed 11 starts made from the forms that like films take at another thickness or strain, in a smaller cell or in a like compound, or from its own with Hf and Zr exchanged. With steps from PET-MAD, r²SCAN+rVV10 relaxed 3 structures, and this is the lowest that keeps the phase. The others ended +0.01 and -0.25 eV from it. No larger cell was searched, and no other phase unless this film or a like one fell into it. Every atom was free, with no symmetry. The other functionals' values are single points on that structure and on its crystal's. By our own marks, a film keeps its phase if at most a twentieth of its middle layers' bonds break, as few are new, and as vectors they lie within 0.35 Å of the crystal's on average. A bond that moves by over 1.2 Å counts as broken.", "known_errors": ["r²SCAN+rVV10's bare surface energies, as means over Wulff shapes, against 17 measured on oxides, nearly all by calorimetry on powders: 28% off on average (our mark is 25%), and 7 are too large in size; the changes between them are 79% off (mark 50%), and 37 of 49 go the right way. This missed our marks. The measurements disagree too: monoclinic ZrO2 has 3.45 J/m² by its heat of solution (Radha et al., 2009), and 1.93 by that of adsorbing water (Drazin and Castro, 2015).", "r²SCAN+rVV10's shifts of the outer atoms, against 18 from diffraction on TiO2, Al2O3, MgO and ZnO: 64% off on average (our mark is 40%), and 12 are too large in size; 16 of 18 have the right sign. This missed our marks.", "The crystals' ionisation energies in HSE06, one-shot or self-consistent, against 9 from photoemission on oxides and GaN: 7% off on average (our mark is 10%), and 3 are too large in size; the changes between them are 71% off (mark 50%), and 24 of 27 go the right way. This missed our marks.", "A search with twice the effort, from another seed, found a lower form, by over 0.02 J/m², in 0 of 40 bare films that keep their phase. The largest gain was 0.00 J/m², or 0% of their mean surface energy.", "The records give the forms so found, but a film with no such start may have missed as much.", "In PBEsol, Quantum ESPRESSO's energies for each area differ from VASP's by 1.1% on average, in 82 of our bare films.", "On average over the 306 of our bare Hf0.5Zr0.5O2 films that had both, one-shot HSE06 differs from self-consistent HSE06 by 0.2% in the energy for each area, +0.05 eV (+0.6%) in the ionisation energy and +0.13 eV (+2.4%) in the gap."], "doubts": ["Some of these results are doubtful; see the notes after them."], "thickness_at_the_crystal's_density_nm": 0.91, "r²SCAN+rVV10_phase": "Of the 39 bonds that its middle has as cut, it has broken 1, and it has made 1 new. As vectors they lie 0.30 Å from the crystal's. The coordination there is 6.8. So it keeps its phase. It is only metastable, as another film that was found lies 0.25 eV a cell (25 meV per cation) lower in r²SCAN+rVV10, at the same lattice. Of the 39 bonds that that one's middle has as cut, it has broken 4, and it has made 3 new. As vectors they lie 0.58 Å from the crystal's. The coordination there is 6.2. So it has left its phase, as it was cut. Of the compound's crystals that we calculated, each turned and strained to fit, the nearest to its middle is tetragonal (P4₂/nmc), with the atoms a root-mean-square 0.33 Å off, and the next is non-polar orthorhombic (Pbcn), at 0.36 Å. That is no close fit.", "energies": {"about": "The film's energy over that of its crystal, for the area of its two faces, so it's their mean.", "excess_energy_J_per_m2": {"r²SCAN+rVV10": 2.115, "r²SCAN": 1.868, "PBEsol": 1.745, "LDA": 1.967, "one-shot HSE06": 1.727, "HSE06": 1.72, "spread_as_percent_of_the_main_value": 19}, "the_compound's_usual_phase": "monoclinic (P2₁/c)", "the_film's_energy_over_that_phase's_crystal_meV_per_cation": {"r²SCAN+rVV10": 1010.1, "r²SCAN": 912.8, "PBEsol": 856.7, "LDA": 947.1, "one-shot HSE06": 859.4, "HSE06": 856.7}, "its_own_crystal's_part_of_that_meV_per_cation": {"r²SCAN+rVV10": 38.7, "r²SCAN": 54.6, "PBEsol": 55.2, "LDA": 43.3, "one-shot HSE06": 66.1, "HSE06": 66.5}}, "r²SCAN+rVV10_stress": {"about": "The film's stress beyond its crystal's, as the mean of its two faces. It's positive where a face would shrink, and x is along the cell's first axis.", "excess_stress_N_per_m": {"xx": -2.66, "yy": 2.4, "xy": 0.09}}, "r²SCAN+rVV10_polarisation": {"the_crystal's_bound_charge_by_formal_charges": "0.87 e on each face of the cell (38 μC/cm²), positive on the bottom", "cations'_mean_shift_against_the_anions_along_x_y_and_the_normal_A": {"in_the_crystal": [0.0, -0.211, -0.197], "in_the_film's_middle": [-0.081, -0.121, 0.031]}, "about_that_shift": "The film's is the crystal's, plus the mean change in each middle cation's offset from the centre of the 8 anions that are its nearest in the unstrained crystal. ", "that_shift_in_the_middle_along_the_crystal's_as_percent_of_it": 23}, "levels_eV": {"the_top's_vacuum_over_the_bottom's": {"r²SCAN+rVV10": 1.02, "r²SCAN": 1.03, "PBEsol": 0.95, "LDA": 0.95, "HSE06": 1.08}, "about_the_edges": "Against the vacuum beside each face. The film's own edges are its last filled and first empty levels, wherever in the film they lie. The crystal's edges are those of the bulk, placed by the mean potential at the middle layers' cations, so they leave out surface states and confinement.", "the_film's_own_edges": {"r²SCAN+rVV10": {"top": {"ionisation_energy": 6.63, "electron_affinity": 2.88}, "bottom": {"ionisation_energy": 5.61, "electron_affinity": 1.86}, "gap": 3.75}, "one-shot HSE06": {"top": {"ionisation_energy": 7.39, "electron_affinity": 2.45}, "bottom": {"ionisation_energy": 6.37, "electron_affinity": 1.43}, "gap": 4.94}, "HSE06": {"top": {"ionisation_energy": 7.35, "electron_affinity": 2.62}, "bottom": {"ionisation_energy": 6.26, "electron_affinity": 1.53}, "gap": 4.73}}, "the_crystal's_edges": {"r²SCAN+rVV10": {"top": {"ionisation_energy": 7.27, "electron_affinity": 2.77}, "bottom": {"ionisation_energy": 6.24, "electron_affinity": 1.74}, "gap": 4.5}, "one-shot HSE06": {"top": {"ionisation_energy": 8.02, "electron_affinity": 2.3}, "bottom": {"ionisation_energy": 6.99, "electron_affinity": 1.27}, "gap": 5.72}, "HSE06": {"top": {"ionisation_energy": 8.0, "electron_affinity": 2.36}, "bottom": {"ionisation_energy": 6.91, "electron_affinity": 1.28}, "gap": 5.63}}}, "r²SCAN+rVV10_structure": {"about": "Coordinations are Hoppe's effective ones, with their weighted bond lengths. An anion's charge is Bader's, with its hydrogens'. A face's anions are those down to 1.2 Å under its outer layer of cations.", "space_group_within_0.05_A": "P1", "its_cut_leaves_two_like_faces": false, "the_crystal": {"coordination": 6.8, "bond_A": 2.139, "bader_charge_e": 2.67, "anions": ["4 O on 3 cations at 2.11 Å, -1.33 e", "4 O on 4 cations at 2.18 Å, -1.34 e"]}, "layers_of_cations_from_the_top": {"coordination": [4.7, 6.1, 6.8, 6.5, 5.2], "bond_A": [2.056, 2.105, 2.149, 2.124, 2.065], "bader_charge_e": [2.58, 2.65, 2.67, 2.65, 2.58]}, "spacings_between_them_A": [1.602, 1.845, 2.075, 1.343], "their_changes_from_the_crystal's_percent": [-11.9, 1.5, 14.1, -26.1], "each_face's_anions_and_any_foreign_ones_inside": {"top": ["3 O on 2 cations at 2.02 Å, -1.27 e", "1 O on 3 cations at 2.11 Å, -1.28 e"], "bottom": ["1 O on 2 cations at 2.01 Å, -1.25 e", "3 O on 3 cations at 2.14 Å, -1.32 e"]}, "cell_A": [[5.039, 0.0, 0.0], [0.0, 7.304, 0.0], [0.0, 0.0, 22.3]], "fractional_positions": {"O": "0.1274 0.7712 0.6858; 0.4839 0.2364 0.6596; 0.9932 0.3574 0.6513; 0.5679 0.7886 0.6391; 0.0028 0.0104 0.5853; 0.5483 0.5027 0.5694; 0.0777 0.6267 0.5671; 0.5054 0.0434 0.5620; 0.0274 0.2924 0.5171; 0.4623 0.7668 0.4892; 0.9447 0.8633 0.4757; 0.4965 0.2895 0.4745; 0.9765 0.5337 0.4204; 0.5056 0.0223 0.4070; 0.0240 0.1327 0.4035; 0.4732 0.5464 0.4033; 0.9758 0.8110 0.3394; 0.4034 0.2777 0.3241; 0.4583 0.7902 0.3205; 0.8948 0.4011 0.3142", "Zr": "0.2679 0.5510 0.6456; 0.7430 0.7851 0.5584; 0.2304 0.0609 0.4906; 0.7056 0.3014 0.3901; 0.1916 0.5570 0.3368", "Hf": "0.3024 0.9937 0.6452; 0.7551 0.2664 0.5888; 0.2693 0.5112 0.4910; 0.7072 0.7757 0.4056; 0.2532 0.0234 0.3384"}}, "notes_on_the_results": {"doubts": ["By formal charges, the crystal's polarisation and any moved ions leave over 11 μC/cm² on each face. So its energy and stress include those of the field and the changed polarisation throughout it, and aren't its faces' own.", "No barrier towards the lower film was calculated, so this one may only rest on a shoulder on the way there."]}, "run_times": ["a crystal's r²SCAN+rVV10 relaxation in VASP, with steps from PET-MAD, 5 runs (12 to 24 atoms): 246 to 776 s each on 16 vCPUs (AMD EPYC, Intel Xeon).", "a search of the faces with the learned potential PET-MAD, 2 runs (30 atoms): 160 to 398 s each on 16 vCPUs (AMD EPYC, Intel Xeon).", "a film's r²SCAN+rVV10 relaxation in VASP, with steps from PET-MAD, 3 runs (30 atoms): 343 to 833 s each on 16 vCPUs (AMD EPYC).", "relaxations with the learned potential PET-MAD (30 atoms): 54 s on 8 vCPUs (AMD EPYC).", "a film's single points in VASP, in r²SCAN+rVV10, r²SCAN, PBEsol and the LDA, with Bader's charges by critic2 (30 atoms): 290 s on 16 vCPUs (AMD EPYC).", "a film's one-shot HSE06 single point in VASP, after one in r²SCAN+rVV10 (30 atoms): 240 s on 16 vCPUs (AMD EPYC).", "a film's HSE06 single point in VASP, after one in r²SCAN+rVV10 (30 atoms): 3,130 s on 16 vCPUs (AMD EPYC).", "a crystal's single points in VASP, in r²SCAN+rVV10, r²SCAN, PBEsol and the LDA, with Bader's charges by critic2 (12 atoms): 143 s on 8 vCPUs (Intel Xeon).", "a crystal's one-shot HSE06 single point in VASP, after one in r²SCAN+rVV10, 3 runs (12 atoms): 174 to 288 s each on 8 vCPUs (AMD EPYC).", "a crystal's HSE06 single point in VASP, after one in r²SCAN+rVV10, 3 runs (12 atoms): 929 to 1,161 s each on 32 vCPUs (AMD EPYC).", "a crystal's single points in VASP, in r²SCAN+rVV10, r²SCAN, PBEsol and the LDA, with Bader's charges by critic2, 2 runs (12 atoms): 169 to 322 s each on 16 vCPUs (AMD EPYC)."]}